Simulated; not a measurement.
{"formula": "Na3Cd2PtO6", "space_group": "C2/m", "property": "relaxed structure and formation energy", "method": {"name": "r²SCAN", "program": "our DFT code", "known_error": "On oxides and halides in our tests, it missed measured formation enthalpies by 0.07 eV per atom and volumes by 1% on average. Its competing phases and elements may have used any of our builds. Put on one zero, their energies agreed within 0.13 meV per atom in nine of ten, but about one magnetic run in fifty ended in another state."}, "notes": ["A learned potential took the relaxation's first steps, and DFT finished it. No distortion of lower symmetry was looked for, except any that an order of spins or orbitals brings, so the crystal may be unstable against one.", "The values with spin–orbit coupling rest on a further run, with no atom moved and the spins started along c. All the others leave it out. In our tests on six compounds, our DFT code and VASP differed by 0.01 eV per atom on average in the coupling's effect on the formation energy.", "The hull is built from a list of measured and predicted phases of these elements, in the same method. Most of those were relaxed by a learned potential and then loosely by DFT, which in a few left the potential's cell as it was.", "In our tests the cohesive energies of 22 transition metals missed by 0.4 eV per atom on average, and a compound carries its elements' errors in proportion.", "The states at the Fermi level are averaged over about 0.1 eV.", "A label such as Na1 counts that element's sites, in the structure's order.", "The formation energy is relative to bcc Na, hcp Cd, fcc Pt and O₂ molecules.", "Our list of phases has no other structure of this formula, so none was compared.", "Without a U, r²SCAN can turn an insulating oxide or halide with moments into a metal.", "r²SCAN can give a metal moments that are too large, or that the real one lacks, and can choose the wrong order."], "caution": "Some of these results are doubtful; see the notes after them.", "values": {"formation_energy_eV_per_atom": -1.3, "energy_above_hull_meV_per_atom": 0, "cohesive_energy_eV_per_atom": 3.64, "band_gap_eV": 0.0, "states_at_fermi_level_per_eV_per_atom": 0.38, "unenhanced_sommerfeld_coefficient_mJ_per_K2_per_mol_of_atoms": 0.9, "density_g_per_cm3": 6.58, "volume_Å3_per_atom": 12.31, "magnetic_order": "ferromagnetic", "kind_of_order_is_decided_in_this_method": false, "net_moment_μB_per_formula_unit": 1.0, "formation_energy_with_spin_orbit_eV_per_atom": -1.312, "band_gap_with_spin_orbit_eV": 0.0, "states_at_fermi_level_with_spin_orbit_per_eV_per_atom": 0.49, "dimensions_of_bonding": 3, "is_polar": false, "nearest_neighbours_Å": {"Pt–O": 2.0, "Cd–O": 2.3, "Na–O": 2.33}, "neighbours": {"Na1": "6 O (4 at 2.33 and 2 at 2.65 Å) [NaO₆ octahedron, uneven bonds, angles 77 to 103°]", "Na2": "6 O (2 at 2.34, 2 at 2.36 and 2 at 2.58 Å) [NaO₆ octahedron, uneven bonds, angles 76 to 98°]", "Cd": "6 O (4 at 2.30 and 2 at 2.34 Å) [CdO₆ octahedron, angles 74 to 98°]", "Pt": "6 O (2 at 2.00 and 4 at 2.02 Å) [PtO₆ octahedron]", "O1": "1 Pt at 2.00 Å, 2 Cd at 2.30 Å and 3 Na (2 at 2.36 and 1 at 2.65 Å)", "O2": "1 Pt at 2.02 Å, 2 Cd at 2.30 and 2.34 Å and 3 Na (1 at 2.33, 1 at 2.34 and 1 at 2.58 Å)"}, "shortest_distances_of_other_pairs_Å": {"Na–Cd": 3.24, "Na–Pt": 3.24, "Cd–Pt": 3.26, "Na–Na": 3.27, "Cd–Cd": 3.27}, "lowest_mixture_of_other_formulas": [{"formula": "Na2PtO3", "space_group": "Fddd", "share_of_atoms": 0.5, "formation_energy_eV_per_atom": -1.335, "structure_is_from": "the Materials Project"}, {"formula": "CdO", "space_group": "Fm-3m", "share_of_atoms": 0.333, "formation_energy_eV_per_atom": -1.257, "structure_is_from": "the Materials Project"}, {"formula": "Na2O2", "space_group": "P-62m", "share_of_atoms": 0.167, "formation_energy_eV_per_atom": -1.196, "structure_is_from": "the Materials Project"}], "energy_above_that_mixture_meV_per_atom": -14}, "structure": {"cell": {"a": 5.688, "b": 9.822, "c": 5.637, "beta": 110.27}, "sites": [["Na", "2a", 0, 0, 0], ["Na", "4g", 0, 0.333, 0], ["Cd", "4h", 0, 0.1676, 0.5], ["Pt", "2d", 0, 0.5, 0.5], ["O", "4i", 0.2783, 0, 0.7083], ["O", "8j", 0.2189, 0.3528, 0.7175]], "relaxed_in": "r²SCAN", "before_relaxation": {"source": "a calculated one from the Alexandria database", "space_group": "C2/m", "cell": {"a": 5.788, "b": 9.99, "c": 5.735, "beta": 110.31}, "sites": [["Na", "2a", 0, 0, 0], ["Na", "4g", 0, 0.3349, 0], ["Cd", "4h", 0, 0.1676, 0.5], ["Pt", "2d", 0, 0.5, 0.5], ["O", "4i", 0.2784, 0, 0.7071], ["O", "8j", 0.2178, 0.3534, 0.7166]]}}, "notes_on_the_results": {"notes": ["Through its 6 O, each Na shares edges with 6 Na, 4 Cd and 2 Pt, and corners with 4 Cd and 2 Pt. Through its 6 O, Cd shares edges with 6 Na, 3 Cd and 3 Pt, and corners with 6 Na. Through its 6 O, Pt shares edges with 6 Na and 6 Cd, and corners with 6 Na.", "The relaxed crystal is itself among the listed phases, one from Alexandria.", "The magnetic order is undecided, since the lowest states are too close to rank with confidence.", "Its Fermi level lies about 0.4 eV below a gap of about 2.1 eV, with 1 hole between them for every 12 atoms."]}, "run_times": {"relaxation_and_ground_state": ["The learned potential PET-MAD, first guess at the structure, which DFT may not use (12 atoms): 9 s on 4 vCPUs (Intel Xeon).", "Our DFT code, r²SCAN single point, 6 runs (12 atoms): from 11 s (5×5×5 k-mesh, light settings) to 21 s (150 k-points, spin-polarised, light settings) on 4 vCPUs (Intel Xeon), summing to 1.9 min.", "Our DFT code, r²SCAN single point, 11 runs (spin-polarised): from 5 s (12 atoms, 192 k-points, light settings) to 39 s (24 atoms, 90 k-points, light settings) on 16 vCPUs, summing to 2.9 min.", "Our DFT code, r²SCAN relaxation (12 atoms, 294 k-points, spin-polarised, 5 steps): 22 s on 16 vCPUs (Intel Xeon).", "Our DFT code, r²SCAN single point with band energies, 2 runs (12 atoms, 600 k-points, spin-polarised): 32 s (bands at 10 k-points) and 45 s (bands at 454 k-points) on 16 vCPUs (Intel Xeon).", "Our DFT code, r²SCAN single point with density of states (12 atoms, 5×5×5 k-mesh, 10×10×10 k-mesh for the density of states, spin-polarised): 13 s on 16 vCPUs (Intel Xeon).", "Our DFT code, r²SCAN+SOC single point with density of states (12 atoms, 5×5×5 k-mesh, 10×10×10 k-mesh for the density of states): 50 s on 16 vCPUs (AMD EPYC).", "Together these used 97 vCPU-minutes."]}}